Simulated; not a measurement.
{"formula": "AcCmV2O8", "space_group": "I-4m2", "property": "band gap", "method": {"name": "HSE06, without phonons or spin–orbit coupling, but for the values that name the coupling", "program": "dft", "known_error": "We have no test on such magnets, and in our tests on four magnetic dioxides of actinides HSE06 missed the measured gap by 0.3 eV on average."}, "notes": ["That is with the moments along c, and is only an estimate, since a magnet's band edges may be other states in the two methods.", "The remaining notes are on the crystal's structure and ground state.", "Nearly all the compounds of Cm from which the hull is built are copies of like elements' compounds, so a missing competing phase is likelier than usual.", "r²SCAN can choose the wrong magnetic order, or give one to a crystal that really has none."], "caution": "The crystal's structure or ground state is in some doubt; see the notes after the results.", "values": {"band_gap_eV": 4.33, "gap_type": "direct", "valence_top_at": "Γ", "conduction_bottom_at": "Γ", "least_direct_gap_eV": 4.33, "band_gap_with_spin_orbit_eV": 3.79}, "structure": {"cell": {"a": 7.476, "c": 6.564}, "sites": [["Ac", "2a", 0, 0, 0], ["Cm", "2c", 0, 0.5, 0.25], ["V", "2b", 0, 0, 0.5], ["V", "2d", 0, 0.5, 0.75], ["O", "8i", 0.1816, 0, 0.6601], ["O", "8i", 0.3272, 0, 0.0794]], "relaxed_in": "r²SCAN", "starting_structure": "a guess, made by putting other elements into another crystal's structure, with its cell estimated from like compounds, by learned potentials and a fit to DFT's volumes"}, "ground_state": {"method": "r²SCAN", "program": "dft", "energy_above_hull_meV_per_atom": 19, "band_gap_eV": 2.9, "band_gap_with_spin_orbit_eV": 2.36, "magnetic_order": "ferromagnetic", "kind_of_order_is_decided_in_this_method": false}, "notes_on_the_results": {"notes": ["Both edges belong to the majority spin.", "The gap with spin–orbit coupling is HSE06's, less the 0.54 eV that the coupling takes from the gap in r²SCAN on this structure.", "The remaining notes are on the crystal's structure and ground state.", "The magnetic order is undecided, since the lowest states are too close to rank with confidence.", "The gap depends on the order: in r²SCAN and on the same k-points, another state, with opposed spins and no net moment, has a gap that is 0.17 eV wider."]}, "run_times": {"this_property": ["HSE06 single point with band energies (12 atoms, 45 k-points, bands at 4 k-points, spin-polarised): 9.7 min on 16 vCPUs (Intel Xeon)."]}}